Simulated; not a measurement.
{"material": "amorphous Mg₀.₅Ta₀.₅O₁.₂₇N₀.₃₂ on 4H-SiC", "family": "amorphous insulators on GaN and silicon carbide", "design": {"channel": "4H-SiC", "host": "Mg", "guest": "Ta", "share": 0.5, "nitrogen": 0.2}, "what": "one cell of amorphous Mg₀.₅Ta₀.₅O₁.₂₇N₀.₃₂", "formula": "Mg21Ta21N13O54", "method": "Quenched from the melt with the learned potential PET-MAD, which also gave the vibrations, and relaxed with its cell in r²SCAN (our DFT code). The gap with vibrations is from one snapshot, so its difference from the gap at rest is noisy. A gap is at Γ. It passes over one filled level for every 20 anions, and up to as many empty ones that are spread over fewer than ten atoms. The optical permittivity is from r²SCAN in VASP.", "check_against_measurements": {"summary": "Barriers for holes were compared with 18 photoemission values from three groups, mostly of simple oxides on GaN. A change of insulator within one group's values was 0.63 eV off, against 1.03 eV for predicting no change, but among the metal oxides alone it was hardly better than predicting no change. Barriers for electrons failed the same check (1.6 eV off, no better than no change), and oxynitrides, the interface's own dipole and the other properties are unchecked.", "properties": {"barrier for holes": {"bar": "missed, with an error in a change of 0.63 eV, where 0.5 was allowed and predicting no change gives 1.03", "least_change_taken_as_resolved": "0.65 eV"}}, "failed": {"barrier for electrons": "an error in a change of 1.63 eV, against a bar of 0.50 and 1.60 for predicting no change"}}, "known_limit": "Against 12 measured cases on GaN and SiC, ten of this method's conduction edges were within about 0.8 eV, as often high as low. MgO's was about 3 eV too low, and that of an oxide of Al and Ti 1.5 eV too high. So a change in the barrier for electrons between insulators was no better than predicting none.", "caveats": ["By our own rule, a cell is partly crystallised if its cations' strongest Bragg peak is over half a perfect crystal's. Glassy ones have 0.15 to 0.4 of it, and some lie between.", "The hybrid's gaps of these glasses can miss those of real films by about 2 eV either way. Silica's is 9.9 eV against a measured 8.9 (Afanas'ev and Stesmans, 2000), and MgO's barriers on GaN are 2.3 eV for holes and 0.1 for electrons, against a measured 1.2 and 2.8 (Supardan and colleagues, 2019)."], "quench_ps": 13.8, "partly_crystallised": false, "density_g_cm3": 6.29, "optical_permittivity_zz": 4.249, "gap_ev": {"r2scan": 3.199, "hse06": 4.055, "dielectric_dependent_pbe0": 4.692, "dielectric_dependent_pbe0_with_vibrations": 4.391}, "cations": {"Mg": {"anions_around": 4.714, "median_bond_angstrom": 2.041}, "Ta": {"anions_around": 5.381, "median_bond_angstrom": 1.991}}, "largest_force_left_ev_angstrom": 0.033, "structure_from_learned_potential": {"lattice_angstrom": [[11.24, 0.0, 0.0], [0.0, 11.24, 0.0], [0.0, 0.0, 11.24]], "sites_fractional": [["Ta", 0.6609, 0.4292, 0.9284], ["O", 0.6338, 0.311, 0.824], ["N", 0.9413, 0.4975, 0.4827], ["Ta", 0.0621, 0.5772, 0.5857], ["Mg", 0.6384, 0.4714, 0.2273], ["Ta", 0.7831, 0.0472, 0.8256], ["O", 0.5365, 0.8371, 0.3067], ["Mg", 0.9037, 0.517, 0.2755], ["Mg", 0.9198, 0.3826, 0.774], ["O", 0.9352, 0.5046, 0.1008], ["Mg", 0.6591, 0.7586, 0.8787], ["N", 0.4095, 0.6831, 0.0662], ["Ta", 0.0138, 0.2055, 0.9465], ["Mg", 0.1496, 0.7824, 0.0571], ["Mg", 0.702, 0.7521, 0.289], ["Mg", 0.1573, 0.892, 0.6085], ["Ta", 0.8558, 0.8623, 0.6202], ["Ta", 0.2007, 0.4365, 0.3344], ["Mg", 0.241, 0.0548, 0.8743], ["O", 0.2688, 0.371, 0.7696], ["O", 0.4784, 0.4189, 0.9671], ["O", 0.5776, 0.5916, 0.8645], ["O", 0.4855, 0.9839, 0.1116], ["Ta", 0.2599, 0.9169, 0.3472], ["O", 0.9091, 0.6995, 0.5934], ["O", 0.9956, 0.9192, 0.6836], ["Mg", 0.0172, 0.7548, 0.3065], ["O", 0.3944, 0.7058, 0.4235], ["O", 0.8736, 0.9769, 0.9502], ["N", 0.4921, 0.8438, 0.8962], ["N", 0.3038, 0.8188, 0.212], ["O", 0.4815, 0.0239, 0.6887], ["O", 0.3751, 0.2337, 0.1087], ["O", 0.2495, 0.9091, 0.9873], ["Ta", 0.4603, 0.0944, 0.5255], ["O", 0.2613, 0.4777, 0.9955], ["O", 0.1332, 0.0685, 0.5867], ["N", 0.8827, 0.1864, 0.8231], ["O", 0.1489, 0.3577, 0.1731], ["Mg", 0.5048, 0.1278, 0.0119], ["O", 0.0443, 0.3668, 0.9241], ["O", 0.1549, 0.1469, 0.0184], ["N", 0.4477, 0.4612, 0.5977], ["Ta", 0.5211, 0.8288, 0.4783], ["Ta", 0.9146, 0.3144, 0.4532], ["O", 0.3222, 0.2101, 0.5414], ["N", 0.2063, 0.4877, 0.5188], ["Ta", 0.3976, 0.8617, 0.0446], ["O", 0.7427, 0.8704, 0.7556], ["Mg", 0.6102, 0.374, 0.517], ["O", 0.7489, 0.115, 0.2933], ["O", 0.3235, 0.6156, 0.8043], ["Mg", 0.1734, 0.5115, 0.8439], ["O", 0.6008, 0.9832, 0.4919], ["O", 0.5498, 0.2172, 0.5921], ["Ta", 0.4249, 0.8742, 0.744], ["N", 0.7047, 0.3788, 0.0855], ["O", 0.6373, 0.0851, 0.8863], ["O", 0.8182, 0.0551, 0.6494], ["O", 0.2645, 0.9089, 0.7503], ["N", 0.7987, 0.733, 0.989], ["O", 0.7278, 0.507, 0.3683], ["Mg", 0.6114, 0.0063, 0.2413], ["O", 0.3435, 0.531, 0.2739], ["O", 0.0358, 0.5238, 0.7375], ["O", 0.8425, 0.9135, 0.4688], ["O", 0.3143, 0.3036, 0.3217], ["O", 0.7633, 0.2836, 0.5092], ["Mg", 0.7775, 0.0815, 0.4643], ["Ta", 0.8561, 0.8598, 0.0726], ["Mg", 0.3319, 0.3096, 0.946], ["Ta", 0.7808, 0.2399, 0.1804], ["N", 0.48, 0.7496, 0.6382], ["O", 0.8626, 0.6836, 0.3286], ["Mg", 0.3303, 0.6381, 0.5747], ["Ta", 0.4659, 0.2471, 0.2538], ["O", 0.674, 0.7376, 0.4781], ["Mg", 0.9054, 0.5971, 0.9538], ["O", 0.9922, 0.2952, 0.6368], ["Mg", 0.2145, 0.1947, 0.1736], ["O", 0.5807, 0.631, 0.2271], ["O", 0.1224, 0.8514, 0.4083], ["O", 0.2106, 0.0704, 0.3008], ["Mg", 0.53, 0.1803, 0.7707], ["Ta", 0.9931, 0.1269, 0.6586], ["O", 0.3912, 0.1574, 0.8794], ["Mg", 0.5532, 0.5803, 0.6852], ["O", 0.0952, 0.1256, 0.8059], ["N", 0.3635, 0.9381, 0.4869], ["O", 0.4765, 0.1109, 0.3497], ["O", 0.9041, 0.1853, 0.0774], ["O", 0.8095, 0.4843, 0.8624], ["O", 0.6978, 0.5238, 0.6079], ["O", 0.0061, 0.8236, 0.1438], ["Ta", 0.4214, 0.676, 0.2529], ["O", 0.0965, 0.3166, 0.3983], ["O", 0.0902, 0.6327, 0.9762], ["O", 0.1632, 0.7113, 0.5977], ["Ta", 0.3107, 0.3728, 0.6095], ["Ta", 0.0998, 0.5034, 0.0995], ["Mg", 0.1621, 0.1626, 0.4459], ["N", 0.8701, 0.333, 0.2874], ["O", 0.5966, 0.1853, 0.153], ["O", 0.9536, 0.1453, 0.4757], ["Ta", 0.7881, 0.5976, 0.4895], ["O", 0.7384, 0.8897, 0.1842], ["N", 0.1066, 0.5711, 0.2575], ["O", 0.5523, 0.3625, 0.3318], ["Ta", 0.4067, 0.5711, 0.9402]]}, "structure_after_r2scan": {"lattice_angstrom": [[11.104, 0.05, 0.156], [0.05, 11.319, -0.123], [0.156, -0.123, 11.256]], "sites_fractional": [["Ta", 0.6579, 0.432, 0.9352], ["O", 0.6219, 0.3147, 0.8329], ["N", 0.934, 0.4995, 0.481], ["Ta", 0.0565, 0.5883, 0.584], ["Mg", 0.6215, 0.4747, 0.224], ["Ta", 0.7796, 0.0387, 0.8228], ["O", 0.5684, 0.815, 0.3188], ["Mg", 0.9004, 0.519, 0.2692], ["Mg", 0.9197, 0.3808, 0.7673], ["O", 0.9368, 0.5031, 0.0965], ["Mg", 0.6608, 0.7562, 0.8776], ["N", 0.3514, 0.6918, 0.0675], ["Ta", 0.0087, 0.2052, 0.9381], ["Mg", 0.1608, 0.7683, 0.0225], ["Mg", 0.7126, 0.7271, 0.2552], ["Mg", 0.1453, 0.8869, 0.6333], ["Ta", 0.8369, 0.8685, 0.6023], ["Ta", 0.2014, 0.4464, 0.3312], ["Mg", 0.2415, 0.0638, 0.8837], ["O", 0.2486, 0.3711, 0.7262], ["O", 0.4795, 0.4335, 0.9987], ["O", 0.5735, 0.5903, 0.8688], ["O", 0.5058, 0.979, 0.1147], ["Ta", 0.2632, 0.9244, 0.3615], ["O", 0.9153, 0.7079, 0.5805], ["O", 0.9752, 0.9189, 0.687], ["Mg", 0.0295, 0.7522, 0.2906], ["O", 0.4145, 0.6932, 0.4241], ["O", 0.8722, 0.9756, 0.9475], ["N", 0.4866, 0.8328, 0.9029], ["N", 0.3409, 0.8398, 0.2342], ["O", 0.4747, 0.0234, 0.7016], ["O", 0.3654, 0.2248, 0.1382], ["O", 0.2527, 0.9246, 0.0038], ["Ta", 0.4612, 0.0888, 0.5368], ["O", 0.2599, 0.4665, 0.9828], ["O", 0.1289, 0.0528, 0.583], ["N", 0.8795, 0.1803, 0.8168], ["O", 0.1589, 0.3599, 0.1714], ["Mg", 0.512, 0.1235, 0.0212], ["O", 0.0399, 0.364, 0.9128], ["O", 0.1473, 0.1516, 0.0186], ["N", 0.445, 0.4622, 0.588], ["Ta", 0.526, 0.8235, 0.4859], ["Ta", 0.9177, 0.3196, 0.4505], ["O", 0.3184, 0.1931, 0.538], ["N", 0.201, 0.5007, 0.5043], ["Ta", 0.3972, 0.8678, 0.0547], ["O", 0.7299, 0.8758, 0.755], ["Mg", 0.6088, 0.3698, 0.523], ["O", 0.7451, 0.1167, 0.2894], ["O", 0.3262, 0.6036, 0.8048], ["Mg", 0.1738, 0.4948, 0.8303], ["O", 0.6046, 0.9809, 0.4959], ["O", 0.545, 0.2161, 0.6019], ["Ta", 0.4229, 0.8708, 0.7521], ["N", 0.7094, 0.3837, 0.0878], ["O", 0.6355, 0.086, 0.889], ["O", 0.8085, 0.0562, 0.6433], ["O", 0.2597, 0.9036, 0.767], ["N", 0.8045, 0.7303, 0.9834], ["O", 0.7092, 0.5538, 0.3486], ["Mg", 0.6217, 0.9898, 0.253], ["O", 0.3488, 0.5324, 0.265], ["O", 0.0301, 0.5266, 0.7309], ["O", 0.8536, 0.9272, 0.4567], ["O", 0.3308, 0.3288, 0.3567], ["O", 0.7654, 0.282, 0.511], ["Mg", 0.7823, 0.0916, 0.4591], ["Ta", 0.8682, 0.8562, 0.0642], ["Mg", 0.3427, 0.3115, 0.9898], ["Ta", 0.7759, 0.2462, 0.1823], ["N", 0.4777, 0.7462, 0.6438], ["O", 0.8732, 0.6884, 0.3243], ["Mg", 0.3311, 0.6347, 0.5712], ["Ta", 0.4673, 0.2436, 0.2715], ["O", 0.6969, 0.7595, 0.5249], ["Mg", 0.9092, 0.589, 0.9461], ["O", 0.996, 0.29, 0.6343], ["Mg", 0.1946, 0.1867, 0.1791], ["O", 0.5703, 0.6334, 0.1762], ["O", 0.1305, 0.8376, 0.4018], ["O", 0.2092, 0.0733, 0.3095], ["Mg", 0.5249, 0.1823, 0.7797], ["Ta", 0.9876, 0.1226, 0.6561], ["O", 0.3916, 0.1665, 0.8998], ["Mg", 0.546, 0.5754, 0.6875], ["O", 0.0958, 0.122, 0.8018], ["N", 0.3714, 0.9289, 0.4976], ["O", 0.4791, 0.1055, 0.3588], ["O", 0.8979, 0.1895, 0.0743], ["O", 0.8057, 0.482, 0.8586], ["O", 0.6922, 0.5241, 0.5938], ["O", 0.0223, 0.8169, 0.1254], ["Ta", 0.4222, 0.6795, 0.2497], ["O", 0.0999, 0.3158, 0.3927], ["O", 0.0916, 0.6199, 0.9625], ["O", 0.1661, 0.7129, 0.6106], ["Ta", 0.3097, 0.3704, 0.5754], ["Ta", 0.103, 0.5011, 0.0927], ["Mg", 0.1491, 0.1611, 0.4524], ["N", 0.8666, 0.3395, 0.2899], ["O", 0.5932, 0.1989, 0.1543], ["O", 0.9583, 0.1481, 0.4722], ["Ta", 0.7871, 0.6079, 0.4854], ["O", 0.7534, 0.8836, 0.1832], ["N", 0.11, 0.5758, 0.2478], ["O", 0.5719, 0.3546, 0.3373], ["Ta", 0.4017, 0.577, 0.9451]]}, "run_times": ["r²SCAN and HSE06 on the channel's crystal in our DFT code (8 atoms): 8 s on 16 vCPUs (Intel Xeon).", "melt, quench and vibrations of the glass with PET-MAD, 6 runs (109 atoms): 1,885 to 2,444 s each on 4 vCPUs (AMD EPYC).", "r²SCAN relaxation of the glass in our DFT code, 6 runs (109 atoms): 265 to 553 s each on 16 vCPUs (Intel Xeon).", "levels of the glass in our DFT code, once with HSE06 and twice with dielectric-dependent PBE0, 6 runs (109 atoms): 301 to 1,048 s each on 16 vCPUs (Intel Xeon).", "melt and quench of the insulator on the channel with PET-MAD, 10 runs (283 atoms): 1,303 to 3,992 s each on 16 vCPUs (AMD EPYC).", "r²SCAN relaxation of the stack in our DFT code, 10 runs (379 atoms): 223 to 575 s each on 16 vCPUs (Intel Xeon)."]}